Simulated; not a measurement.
{"formula": "C8H20N2O2S", "space_group": "C2/c", "property": "Bader charges", "method": {"name": "r²SCAN+rVV10, with Bader's analysis of the density", "program": "our DFT code", "known_error": "In our tests on over 100 crystals, our DFT code's and VASP's mean charges of an element differed by 0.01 e in the median, and by about 0.3 e at most, in perchlorates, where our DFT code's match a calculation with all the electrons."}, "notes": ["Sites are numbered by element in the order of the structure's list, and are given only where an element's atoms differ by 0.05 e or more.", "A Bader charge is not an oxidation state: in a salt it's usually smaller, and in an alloy it also counts how the atoms share the space.", "Our own script averages the atoms' charges, and gives any maximum of the density on a bond between two like atoms of a non-metal or metalloid to those atoms.", "The remaining notes are on the crystal's structure and ground state.", "In a crystal of molecules, the gap in r²SCAN+rVV10 was typically 35 to 45% narrower than by G₀W₀ in our tests."], "values": {"mean_charges_e": {"C": 0.09, "H": 0.06, "O": -1.42, "N": -1.4, "S": 3.71}, "charges_of_unlike_sites_e": {"C1": 0.33, "C2": -0.03, "C3": -0.02, "C4": 0.08, "H1": 0.03, "H2": 0.0, "H3": 0.02, "H4": 0.0, "H5": 0.01, "H6": 0.04, "H7": 0.01, "H8": 0.01, "H9": 0.48, "H10": 0.0}, "mean_basin_volumes_Å3": {"C": 8.5, "H": 6.7, "O": 18.7, "N": 13.7, "S": 4.3}}, "structure": {"cell": {"a": 8.045, "b": 6.296, "c": 21.924, "beta": 100.8}, "sites": [["C", "8f", 0.0059, 0.2376, 0.3306], ["C", "8f", 0.0281, 0.0342, 0.9148], ["C", "8f", 0.0582, 0.3535, 0.4419], ["C", "8f", 0.0904, 0.1812, 0.3969], ["H", "8f", 0.0007, 0.0974, 0.3006], ["H", "8f", 0.0775, 0.3635, 0.0575], ["H", "8f", 0.049, 0.1579, 0.8821], ["H", "8f", 0.1076, 0.0284, 0.5849], ["H", "8f", 0.0996, 0.5091, 0.4287], ["H", "8f", 0.1242, 0.2903, 0.1704], ["H", "8f", 0.0927, 0.0803, 0.9613], ["H", "8f", 0.1227, 0.3194, 0.4893], ["H", "8f", 0.2114, 0.3596, 0.2968], ["H", "8f", 0.227, 0.1692, 0.3975], ["O", "8f", 0.1313, 0.3293, 0.7277], ["N", "8f", 0.0993, 0.4108, 0.3069], ["S", "4e", 0, 0.5558, 0.25]], "relaxed_in": "r²SCAN+rVV10", "starting_structure": "a measured one from the Crystallography Open Database"}, "ground_state": {"method": "r²SCAN+rVV10", "program": "our DFT code", "energy_above_hull_meV_per_atom": 117, "magnetic_order": "none"}, "notes_on_the_results": {"notes": ["The remaining notes are on the crystal's structure and ground state.", "Its volume ends 10% smaller than in the measured structure from which it began. The calculation leaves out thermal and zero-point expansion."]}, "run_times": {"this_property": ["Our DFT code, r²SCAN+rVV10 single point with Bader charges (66 atoms, 90 k-points): 41 s on 16 vCPUs (Intel Xeon)."]}}